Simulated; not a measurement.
{"material": "amorphous Nb₅₇La₄₃ oxide", "nominal_atomic_percent": {"La": 14.01, "Nb": 18.57, "O": 67.43}, "how_its_cells_were_made": "The learned potential PET-MAD-S 1.6 cooled 6 melts of about 98 atoms (starting temperature 3500 to 4300 K) at 78 to 94 K/ps, with its pressure corrected to DFT's, to 45% of their starting temperature, and then to 300 K in a few ps. VASP, in r²SCAN+rVV10 without spin, then relaxed each glass's atoms and volume at 0 K. Springs kept the hot anions from pairing. So fast a quench leaves more disorder than a real glass has, and the composition may really crystallise or unmix.", "cells": 6, "density": {"method": "The volume that VASP's r²SCAN+rVV10 gave after the learned potential's quench.", "known_error": "It was 4% from the measured density (root mean square) in 45 oxide glasses and dense films.", "g_per_cm3": 5.29}, "thermal_conductivity": {"method": "Calculated by the harmonic theory of Allen and Feldman, in r²SCAN+rVV10 without spin, by our plane-wave PAW DFT code. That relaxed each cell's atoms again at its volume, to 0.003 eV/Å, and found its force constants by perturbation theory, at 500 eV and Γ. They were interpolated to 4×4×4 wavevectors, with the long-ranged forces of the Born charges. A mode's diffusivity sums its couplings to the others by the heat flux, and we gave that sum's delta function a Gaussian's standard deviation of 0.97 to 1 meV, which is four spacings of the lower half of the modes. The modes have Bose–Einstein statistics, and the structure is frozen at every temperature. Anharmonicity, the long free paths of sound waves, any electrons' heat and a film's interfaces are left out.", "known_error": "It usually reads low, and it failed its check on films. For about 55 bulk oxide glasses at room temperature, it gave a median 0.8 of the measured value, and 0.65 to 1.1 for eight in ten. About a quarter of those were measured as diffusivities, which we multiplied by our own heat capacities. For 19 oxide and nitride films the median was 0.8 too, but that range was 0.5 to 1.6, and it predicted the changes between one laboratory's films no better than assuming none. In–Zn and In–Ga–Zn oxides read 0.45 to 0.75, and no oxide of Hf or Zr could be checked. Other temperatures are nearly unchecked, and the cold values can be much lower still, as Si₃N₄'s was at 100 K.", "numerical_tests": "In tests on three to fourteen oxide cells each, other k-points, a higher cutoff or HSE06 moved the value at 300 K by under 2%. Twice the atoms moved Al₂O₃'s by 2%, and SiO₂'s by −1 ± 8%. VASP's force constants, with our own sum, agreed within 3% in two cells.", "cautions": ["Some of these results are doubtful; see the notes after them."], "at_300_k_w_per_m_k": 0.682, "its_standard_error_over_the_cells": 0.02, "by_cell_at_300_k_w_per_m_k": {"1": 0.69, "2": 0.626, "3": 0.681, "4": 0.68, "5": 0.763, "6": 0.65}, "thermal_diffusivity_at_300_k_mm2_per_s": 0.317, "by_temperature_w_per_m_k": {"100 K": 0.374, "150 K": 0.494, "200 K": 0.578, "250 K": 0.638, "300 K": 0.682, "400 K": 0.737, "500 K": 0.768, "600 K": 0.787}, "notes_on_the_results": {"cautions": ["In cells 2, 3 and 4, some interpolated modes away from Γ are imaginary, and are left out."]}}, "minimum_thermal_conductivity": {"method": "Cahill and Pohl's formula, for comparison, with the speeds of sound from Voigt's averages of VASP's r²SCAN+rVV10 elastic constants. For those a learned potential proposed how the ions follow a strain.", "known_error": "For about 75 oxides and nitrides, the value at 300 K was a median 1.0 times the measured one, and 0.7 to 1.6 for eight in ten. Such cells' Young's moduli average about a fifth under the measured ones, so the speeds are probably a tenth low.", "longitudinal_and_transverse_speeds_km_per_s": [4.43, 2.24], "at_300_k_w_per_m_k": 0.76, "at_high_temperature_w_per_m_k": 0.82}, "thermodynamics": {"method": "Our harmonic sums over the same r²SCAN+rVV10 modes of our DFT code, at constant volume.", "known_error": "They weren't checked against measurements. They leave out anharmonicity, expansion, the glass transition and the configurational entropy.", "heat_capacity_j_per_g_k": {"100 K": 0.188, "150 K": 0.27, "200 K": 0.33, "250 K": 0.374, "300 K": 0.406, "400 K": 0.447, "500 K": 0.471, "600 K": 0.486}, "vibrational_entropy_at_300_k_j_per_k_and_mole_of_atoms": 22.2, "zero_point_energy_mev_per_atom": 64.2}, "vibrations": {"method": "Our sums over the same harmonic r²SCAN+rVV10 modes and Allen–Feldman diffusivities of our DFT code, with the cells pooled. A participation ratio is 1 where all atoms share a mode's energy equally.", "known_error": "They weren't checked against measurements. In four cells of various glasses, VASP's wavenumbers agreed within about 5 cm⁻¹ (root mean square). So small a cell describes the lowest band poorly, and overstates a localised mode's participation ratio.", "columns": ["per cent of the modes", "their mean diffusivity in mm²/s", "per cent of the conductivity at 300 K", "their mean participation ratio at Γ", "per cent of the infrared intensity at Γ, by the Born charges of every cell"], "by_wavenumber_per_cm": {"0 to 50": [2.9, 0.721, 8.6, 0.22, 0.3], "50 to 100": [9.4, 0.466, 17.5, 0.26, 1.4], "100 to 150": [10.5, 0.363, 15.1, 0.32, 3.3], "150 to 200": [10.1, 0.299, 11.6, 0.42, 5.7], "200 to 250": [9.1, 0.26, 8.8, 0.42, 5.7], "250 to 300": [8.4, 0.259, 7.7, 0.4, 8.2], "300 to 350": [7.9, 0.272, 7.2, 0.37, 10.0], "350 to 400": [7.3, 0.257, 5.9, 0.35, 7.6], "400 to 450": [5.5, 0.254, 4.1, 0.28, 6.0], "450 to 500": [4.6, 0.21, 2.6, 0.23, 5.1], "500 to 550": [3.5, 0.203, 1.8, 0.18, 6.6], "550 to 600": [3.6, 0.242, 1.9, 0.18, 10.3], "600 to 650": [3.9, 0.275, 2.2, 0.21, 11.5], "650 to 700": [3.3, 0.316, 1.9, 0.22, 7.2], "700 to 750": [2.4, 0.356, 1.4, 0.25, 5.0], "750 to 800": [2.5, 0.272, 1.0, 0.19, 2.0], "800 to 850": [2.3, 0.167, 0.5, 0.15, 1.9], "850 to 900": [1.9, 0.107, 0.2, 0.08, 1.6], "900 to 950": [0.7, 0.076, 0.0, 0.06, 0.5], "950 to 1000": [0.1, 0.066, 0.0, 0.02, 0.1]}}, "dielectric_response": {"method": "Perturbation theory in r²SCAN+rVV10 by our DFT code, on a shifted 2×2×2 mesh, with the ions' part from the harmonic modes at Γ. One soft mode can dominate that part in a cell, so these are medians over every cell.", "known_error": "These weren't themselves checked against measurements. In 356 oxide cells both constants were a median 2% above those of a method in VASP, whose static constant erred by about 25% against measured oxides. That one was 1.6 to 1.8 times too high for five of nine films with much La or Zr, and only 0.4 to 0.6 of the four highest measured constants, those of Nb₂O₅, SrTa₂O₆, LaLuO₃ and a bismuth borate.", "electronic_dielectric_constant": 4.25, "static_dielectric_constant": 23.8, "mean_born_charges_e": {"La": 4.41, "Nb": 5.42, "O": -2.41}}, "run_times": ["r²SCAN+rVV10 relaxation, perturbation theory with a field and Allen–Feldman sums in our DFT code, 6 runs (98 to 99 atoms): 589 to 700 s each on 16 vCPUs (AMD EPYC)."]}